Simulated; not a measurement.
{"formula": "CrMnFeSb", "space_group": "F-43m", "property": "Bader charges", "method": {"name": "r²SCAN, with Bader's analysis of the density", "program": "our DFT code", "known_error": "In our tests on over 100 crystals, our DFT code's and VASP's mean charges of an element differed by 0.01 e in the median, and by about 0.3 e at most, in perchlorates, where our DFT code's match a calculation with all the electrons."}, "notes": ["A Bader charge is not an oxidation state: in a salt it's usually smaller, and in an alloy it also counts how the atoms share the space.", "Our own script averages the atoms' charges, and gives any maximum of the density on a bond between two like atoms of a non-metal or metalloid to those atoms.", "Electrons between the atoms, as in an electride, count as an atom's unless the density has a maximum there.", "The values leave out spin–orbit coupling.", "The remaining notes are on the crystal's structure and ground state.", "r²SCAN puts the magnetic metals Cr, Fe and Co too low in energy beside many of their compounds, so one that has been made can seem unstable, most of all where that element is among its competing phases.", "r²SCAN can give a metal moments that are too large, or that the real one lacks, and can choose the wrong order."], "values": {"mean_charges_e": {"Cr": 0.43, "Mn": 0.35, "Fe": -0.15, "Sb": -0.62}, "mean_basin_volumes_Å3": {"Cr": 12.2, "Mn": 12.5, "Fe": 13.2, "Sb": 20.9}}, "structure": {"cell": {"a": 6.169}, "sites": [["Cr", "4a", 0, 0, 0], ["Mn", "4c", 0.25, 0.25, 0.25], ["Fe", "4b", 0.5, 0.5, 0.5], ["Sb", "4d", 0.75, 0.75, 0.75]], "relaxed_in": "r²SCAN", "starting_structure": "a calculated one from the Open Quantum Materials Database"}, "ground_state": {"method": "r²SCAN", "program": "our DFT code", "energy_above_hull_meV_per_atom": 185, "magnetic_order": "ferrimagnetic"}, "run_times": {"this_property": ["Our DFT code, r²SCAN single point with Bader charges (4 atoms, 15×15×15 k-mesh, spin-polarised): 77 s on 4 vCPUs (Intel Xeon)."]}}